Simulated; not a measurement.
{"series": "Loss of OEt from P(OEt)Z2 as a radical, in the gas", "what_changes": "the ligand Z, which stays", "about": "These values are gathered from the members' own records, and the series may have further members that aren't given here. A pair of members is compared in the methods that have both. The methods disagree on it if two put it in opposite orders, each by more than any stated margin, and it's otherwise too close to tell if one is within that margin. Signs are counted likewise. A percentage is null where the mean size is within the margin. Agreement between methods doesn't show that they're right.", "quantities": [{"quantity": "the reaction's enthalpy at 298 K, in kJ/mol", "methods_and_checks": ["Single points, in Gaussian bases, on PBE0-D3(BJ) structures, with shared vibrational and spin–orbit terms. CCSD(T) is in a triple-zeta basis, with MP2's correction to quadruple zeta. A member may never have been made. The check that follows covers only the members that are marked as within it. On 36 measured main-group bond enthalpies (nearly all to H, halogens or alkyls, and none of them to Ga or In), ωB97M-V is off by a mean of 10 kJ/mol (3.1%), and passes the marks that were set beforehand."], "members": [{"member": "PH2(OEt) (Z = H)", "ωB97M-V": 332.9, "PBE0-D3(BJ)": 312.4, "r²SCAN-D4": 301.7, "ωB97M(2)": 338.0, "CCSD(T)": 334.1}, {"member": "PMe2(OEt) (Z = Me)", "ωB97M-V": 353.3, "PBE0-D3(BJ)": 329.6, "r²SCAN-D4": 321.2, "ωB97M(2)": 358.9, "CCSD(T)": 356.5}, {"member": "PCl2(OEt) (Z = Cl)", "ωB97M-V": 365.8, "PBE0-D3(BJ)": 342.8, "r²SCAN-D4": 337.1, "ωB97M(2)": 372.3, "CCSD(T)": 369.5}, {"member": "P(OEt)3 (Z = OEt, ethoxo)", "ωB97M-V": 385.9, "PBE0-D3(BJ)": 362.1, "r²SCAN-D4": 356.1, "ωB97M(2)": 391.1, "CCSD(T)": 392.9}], "agreement": {"margin": 4.0, "all methods": {"on_each_member's_sign": {"agree": 4, "disagree": 0}, "on_each_pair's_order": {"agree": 6, "disagree": 0}}, "PBE0-D3(BJ) against ωB97M-V": {"on_each_member's_sign": {"agree": 4, "disagree": 0}, "on_each_pair's_order": {"agree": 6, "disagree": 0}, "mean_difference": -22.7, "mean_absolute_difference_as_percent_of_the_mean_size": 6.3, "mean_absolute_difference_in_changes_between_members_as_percent_of_their_mean_size": 6.2}, "r²SCAN-D4 against ωB97M-V": {"on_each_member's_sign": {"agree": 4, "disagree": 0}, "on_each_pair's_order": {"agree": 6, "disagree": 0}, "mean_difference": -30.4, "mean_absolute_difference_as_percent_of_the_mean_size": 8.5, "mean_absolute_difference_in_changes_between_members_as_percent_of_their_mean_size": 6.8}, "ωB97M(2) against ωB97M-V": {"on_each_member's_sign": {"agree": 4, "disagree": 0}, "on_each_pair's_order": {"agree": 6, "disagree": 0}, "mean_difference": 5.6, "mean_absolute_difference_as_percent_of_the_mean_size": 1.6, "mean_absolute_difference_in_changes_between_members_as_percent_of_their_mean_size": 2.7}, "CCSD(T) against ωB97M-V": {"on_each_member's_sign": {"agree": 4, "disagree": 0}, "on_each_pair's_order": {"agree": 6, "disagree": 0}, "mean_difference": 3.78, "mean_absolute_difference_as_percent_of_the_mean_size": 1.1, "mean_absolute_difference_in_changes_between_members_as_percent_of_their_mean_size": 10.4}}}, {"quantity": "the length of the bond that breaks, in Å", "methods_and_checks": ["Relaxed in PBE0-D3(BJ), in the DFT code. On 33 measured gas-phase bond lengths, PBE0-D3(BJ) is off by a mean of 0.009 Å (0.5%), and passes the marks that were set beforehand."], "members": [{"member": "PH2(OEt) (Z = H)", "PBE0-D3(BJ)": 1.634}, {"member": "PMe2(OEt) (Z = Me)", "PBE0-D3(BJ)": 1.654}, {"member": "PCl2(OEt) (Z = Cl)", "PBE0-D3(BJ)": 1.588}, {"member": "P(OEt)3 (Z = OEt, ethoxo)", "PBE0-D3(BJ)": 1.642}]}]}